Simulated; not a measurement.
{"formula": "Ba3MoO6", "space_group": "P2_1/c", "property": "elastic stiffness", "method": {"name": "r²SCAN, from the stresses under strains of about 1% with the atoms relaxed, at 0 K", "program": "dft", "known_error": "In our tests of r²SCAN on semiconductors and insulators without moments, the bulk modulus was typically 6% from the measured one (167 crystals), and the shear modulus 4%, mostly too high (57)."}, "notes": ["The constants are the independent ones, in Voigt's notation, with x along a and y in the plane of a and b.", "The first three moduli are a polycrystal's, as Hill's means of Reuss's and Voigt's bounds, and they give the sound speeds and the Debye temperature. The hydrostatic bulk modulus is a single crystal's, in the limit of zero pressure. The minimum conductivity is Cahill's estimate of what vibrations alone would carry in the same solid fully disordered, at high temperature, and isn't the crystal's.", "An elastically stable crystal can still have unstable vibrations.", "The remaining notes are on the crystal's structure and ground state.", "The gap in r²SCAN is typically 20 to 30% too narrow, by our tests."], "structure": {"cell": {"a": 6.138, "b": 6.291, "c": 10.621, "beta": 124.56}, "sites": [["Ba", "2a", 0, 0, 0], ["Ba", "4e", 0.259, 0.0399, 0.7477], ["Mo", "2d", 0.5, 0, 0.5], ["O", "4e", 0.2007, 0.0384, 0.2911], ["O", "4e", 0.2896, 0.6749, 0.0413], ["O", "4e", 0.3901, 0.251, 0.0583]], "relaxed_in": "r²SCAN", "starting_structure": "a calculated one from the Alexandria database"}, "values": {"bulk_modulus_GPa": 103, "shear_modulus_GPa": 30.5, "young_modulus_GPa": 83.2, "poisson_ratio": 0.37, "elastically_stable": true, "elastic_constants_GPa": {"C11": 142, "C12": 104, "C13": 75.7, "C22": 138, "C23": 62.2, "C33": 165, "C44": 32.7, "C55": 28.6, "C66": 45.8, "C15": -7.2, "C25": 13.2, "C35": -10.5, "C46": 11.4}, "density_g_per_cm3": 5.94, "hydrostatic_bulk_modulus_GPa": 102, "bulk_modulus_bounds_GPa": [102, 103], "shear_modulus_bounds_GPa": [26.0, 35.0], "universal_anisotropy_index": 1.7, "bulk_over_shear_modulus": 3.37, "young_moduli_along_x_y_z_GPa": [50.8, 49.6, 120], "linear_compressibilities_along_x_y_z_per_TPa": [2.33, 3.89, 3.54], "longitudinal_sound_speed_km_per_s": 4.91, "transverse_sound_speed_km_per_s": 2.27, "mean_sound_speed_km_per_s": 2.55, "debye_temperature_K": 296, "minimum_lattice_thermal_conductivity_W_per_m_K": 0.8}, "ground_state": {"method": "r²SCAN", "program": "dft", "energy_above_hull_meV_per_atom": 23, "magnetic_order": "none"}, "run_times": {"this_property": ["r²SCAN relaxation in a fixed cell for the elastic constants, 9 runs (20 atoms, 60 k-points): from 43 s (4 steps) to 1.7 min (5 steps) on 4 vCPUs, summing to 12 min."]}}